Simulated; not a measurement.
{"material": "amorphous Si₀.₆Al₀.₄O₁.₈ on GaN", "family": "amorphous insulators on GaN and silicon carbide", "design": {"channel": "GaN", "host": "Si", "guest": "Al", "share": 0.4, "nitrogen": 0}, "what": "one cell of amorphous Si₀.₆Al₀.₄O₁.₈", "formula": "Al16O72Si24", "method": "Quenched from the melt with the learned potential PET-MAD, which also gave the vibrations, and relaxed with its cell in r²SCAN (our DFT code). The gap with vibrations is from one snapshot, so its difference from the gap at rest is noisy. A gap is at Γ. It passes over one filled level for every 20 anions, and up to as many empty ones that are spread over fewer than ten atoms. The optical permittivity is from r²SCAN in VASP.", "check_against_measurements": {"summary": "Barriers for holes were compared with 18 photoemission values from three groups, mostly of simple oxides on GaN. A change of insulator within one group's values was 0.63 eV off, against 1.03 eV for predicting no change, but among the metal oxides alone it was hardly better than predicting no change. Barriers for electrons failed the same check (1.6 eV off, no better than no change), and oxynitrides, the interface's own dipole and the other properties are unchecked.", "properties": {"barrier for holes": {"bar": "missed, with an error in a change of 0.63 eV, where 0.5 was allowed and predicting no change gives 1.03", "least_change_taken_as_resolved": "0.65 eV"}}, "failed": {"barrier for electrons": "an error in a change of 1.63 eV, against a bar of 0.50 and 1.60 for predicting no change"}}, "caveats": ["The hybrid's gaps of these glasses can miss those of real films by about 2 eV either way. Silica's is 9.9 eV against a measured 8.9 (Afanas'ev and Stesmans, 2000), and MgO's barriers on GaN are 2.3 eV for holes and 0.1 for electrons, against a measured 1.2 and 2.8 (Supardan and colleagues, 2019)."], "caution": "Some of these results are doubtful; see the notes after them.", "quench_ps": 13.8, "partly_crystallised": false, "density_g_cm3": 2.245, "optical_permittivity_zz": 2.175, "gap_ev": {"r2scan": 4.944, "hse06": 6.05, "dielectric_dependent_pbe0": 8.983, "dielectric_dependent_pbe0_with_vibrations": 8.829}, "cations": {"Al": {"anions_around": 4.062, "median_bond_angstrom": 1.77}, "Si": {"anions_around": 4.0, "median_bond_angstrom": 1.612}}, "largest_force_left_ev_angstrom": 0.054, "structure_from_learned_potential": {"lattice_angstrom": [[11.839, 0.0, 0.0], [0.0, 11.839, 0.0], [0.0, 0.0, 11.839]], "sites_fractional": [["Al", 0.7343, 0.5473, 0.5868], ["O", 0.7042, 0.836, 0.7999], ["Si", 0.8535, 0.3132, 0.8222], ["O", 0.2377, 0.3499, 0.1896], ["Si", 0.5443, 0.5208, 0.1281], ["Al", 0.0539, 0.3287, 0.4588], ["Al", 0.1131, 0.1929, 0.9801], ["O", 0.8677, 0.2689, 0.9479], ["O", 0.691, 0.2224, 0.6037], ["O", 0.2312, 0.5342, 0.0648], ["O", 0.7172, 0.3391, 0.7966], ["Si", 0.3516, 0.0115, 0.3262], ["Si", 0.8018, 0.1383, 0.6511], ["O", 0.6785, 0.5928, 0.84], ["O", 0.3306, 0.7233, 0.9095], ["O", 0.3164, 0.975, 0.2034], ["O", 0.2608, 0.0062, 0.4245], ["Si", 0.1509, 0.4255, 0.0993], ["O", 0.4704, 0.9571, 0.3673], ["Al", 0.9799, 0.595, 0.2214], ["O", 0.0801, 0.9489, 0.2064], ["O", 0.3949, 0.3711, 0.3681], ["Al", 0.8772, 0.5215, 0.4068], ["Si", 0.3031, 0.6089, 0.154], ["O", 0.9054, 0.901, 0.7041], ["O", 0.8364, 0.999, 0.8917], ["O", 0.4449, 0.2721, 0.9095], ["O", 0.1602, 0.0799, 0.6444], ["O", 0.201, 0.8828, 0.0209], ["O", 0.8653, 0.124, 0.5338], ["Si", 0.9853, 0.8561, 0.177], ["Si", 0.3843, 0.2466, 0.4183], ["O", 0.7356, 0.0362, 0.706], ["O", 0.0179, 0.0862, 0.0127], ["O", 0.8786, 0.8826, 0.2587], ["Si", 0.154, 0.6678, 0.6321], ["Al", 0.1452, 0.5724, 0.4007], ["O", 0.7726, 0.4861, 0.0213], ["Si", 0.9094, 0.0077, 0.0048], ["O", 0.0804, 0.7763, 0.6062], ["O", 0.643, 0.2328, 0.0214], ["O", 0.8101, 0.3035, 0.1811], ["Si", 0.2063, 0.1296, 0.7608], ["Al", 0.1927, 0.1048, 0.5067], ["O", 0.629, 0.4629, 0.2134], ["O", 0.5163, 0.2824, 0.7092], ["Al", 0.8296, 0.2608, 0.3232], ["Si", 0.3855, 0.9752, 0.8461], ["Si", 0.6661, 0.5446, 0.9628], ["Si", 0.4362, 0.2073, 0.7905], ["O", 0.1541, 0.4201, 0.3956], ["Al", 0.1923, 0.9891, 0.1218], ["O", 0.6423, 0.4408, 0.6114], ["O", 0.934, 0.8829, 0.0497], ["Si", 0.7349, 0.7413, 0.4943], ["Si", 0.63, 0.1781, 0.4764], ["Al", 0.7832, 0.2188, 0.0566], ["O", 0.2201, 0.1393, 0.084], ["Si", 0.605, 0.9471, 0.3872], ["O", 0.6901, 0.6867, 0.6212], ["O", 0.67, 0.9853, 0.2756], ["O", 0.8858, 0.1151, 0.3235], ["O", 0.8544, 0.7954, 0.5042], ["O", 0.6397, 0.8213, 0.4365], ["O", 0.3315, 0.7366, 0.1239], ["O", 0.208, 0.6196, 0.5167], ["O", 0.4995, 0.2107, 0.4807], ["O", 0.9147, 0.3635, 0.395], ["O", 0.2472, 0.5778, 0.2822], ["O", 0.1162, 0.3368, 0.0082], ["O", 0.0081, 0.9667, 0.4776], ["O", 0.274, 0.2282, 0.4915], ["O", 0.3139, 0.2145, 0.7352], ["O", 0.6402, 0.0429, 0.4823], ["Si", 0.9857, 0.4663, 0.6651], ["O", 0.4899, 0.6883, 0.7529], ["O", 0.0202, 0.7247, 0.1773], ["Si", 0.3169, 0.8169, 0.0082], ["Si", 0.7971, 0.932, 0.7773], ["O", 0.1162, 0.1941, 0.8352], ["O", 0.4097, 0.9164, 0.9698], ["O", 0.2634, 0.6887, 0.7099], ["O", 0.5526, 0.4395, 0.0054], ["O", 0.8188, 0.0745, 0.0994], ["O", 0.5999, 0.6256, 0.0558], ["O", 0.0635, 0.1762, 0.4411], ["O", 0.6985, 0.2447, 0.3835], ["O", 0.7487, 0.6064, 0.4447], ["O", 0.4209, 0.5396, 0.1762], ["O", 0.0697, 0.57, 0.6881], ["Al", 0.3192, 0.2195, 0.1626], ["Si", 0.368, 0.7412, 0.7775], ["O", 0.004, 0.5959, 0.3744], ["O", 0.2616, 0.0334, 0.8442], ["O", 0.8786, 0.2125, 0.7318], ["O", 0.4468, 0.2762, 0.1225], ["Al", 0.8078, 0.006, 0.2374], ["O", 0.8463, 0.5355, 0.2539], ["Al", 0.6325, 0.7146, 0.7627], ["Al", 0.7685, 0.4493, 0.1652], ["Si", 0.6382, 0.3306, 0.6866], ["Al", 0.2766, 0.4274, 0.3111], ["O", 0.9246, 0.4232, 0.7813], ["O", 0.3666, 0.1593, 0.3028], ["O", 0.3848, 0.8764, 0.7522], ["O", 0.8791, 0.5094, 0.577], ["Al", 0.9668, 0.8597, 0.5772], ["O", 0.4743, 0.0763, 0.8118], ["O", 0.0432, 0.3653, 0.5976], ["Si", 0.9577, 0.0836, 0.4421], ["Si", 0.5253, 0.2954, 0.0154], ["O", 0.0483, 0.478, 0.1683]]}, "structure_after_r2scan": {"lattice_angstrom": [[11.91, -0.314, -0.126], [-0.314, 11.644, 0.292], [-0.126, 0.292, 12.056]], "sites_fractional": [["Al", 0.7451, 0.5496, 0.5809], ["O", 0.7132, 0.8223, 0.7999], ["Si", 0.8484, 0.3105, 0.8188], ["O", 0.2308, 0.344, 0.1982], ["Si", 0.5457, 0.5225, 0.1263], ["Al", 0.0536, 0.3321, 0.4634], ["Al", 0.1139, 0.19, 0.9806], ["O", 0.856, 0.2712, 0.946], ["O", 0.6903, 0.2168, 0.6017], ["O", 0.2304, 0.5339, 0.0696], ["O", 0.7159, 0.3352, 0.7858], ["Si", 0.3463, 0.006, 0.3352], ["Si", 0.8021, 0.1364, 0.6487], ["O", 0.6752, 0.5823, 0.8396], ["O", 0.3262, 0.7276, 0.9051], ["O", 0.3108, 0.9666, 0.2159], ["O", 0.2566, 0.9979, 0.4315], ["Si", 0.1474, 0.4209, 0.1043], ["O", 0.4666, 0.9553, 0.374], ["Al", 0.9815, 0.5849, 0.2197], ["O", 0.076, 0.9421, 0.2002], ["O", 0.3955, 0.3705, 0.3654], ["Al", 0.8823, 0.5236, 0.4073], ["Si", 0.3097, 0.6078, 0.1533], ["O", 0.917, 0.9069, 0.7201], ["O", 0.8244, 0.0012, 0.8923], ["O", 0.4518, 0.2803, 0.8997], ["O", 0.1545, 0.082, 0.6469], ["O", 0.2055, 0.8794, 0.0235], ["O", 0.8696, 0.1312, 0.5361], ["Si", 0.9727, 0.8527, 0.1754], ["Si", 0.3858, 0.2419, 0.4176], ["O", 0.7391, 0.023, 0.6968], ["O", 0.0048, 0.0927, 0.0109], ["O", 0.8734, 0.879, 0.2599], ["Si", 0.1584, 0.677, 0.6276], ["Al", 0.1556, 0.5797, 0.3978], ["O", 0.7712, 0.4891, 0.0276], ["Si", 0.8949, 0.0117, 0.0062], ["O", 0.0825, 0.7847, 0.6169], ["O", 0.6353, 0.2363, 0.0302], ["O", 0.8076, 0.3016, 0.1825], ["Si", 0.206, 0.1289, 0.7605], ["Al", 0.1859, 0.0941, 0.5083], ["O", 0.6262, 0.4596, 0.2124], ["O", 0.514, 0.2893, 0.6955], ["Al", 0.8316, 0.2612, 0.3241], ["Si", 0.3899, 0.9789, 0.8398], ["Si", 0.6661, 0.5453, 0.9658], ["Si", 0.436, 0.2172, 0.7845], ["O", 0.1612, 0.4251, 0.4058], ["Al", 0.1949, 0.978, 0.1254], ["O", 0.6526, 0.436, 0.5923], ["O", 0.9156, 0.8835, 0.0527], ["Si", 0.738, 0.7493, 0.497], ["Si", 0.631, 0.1778, 0.4745], ["Al", 0.7763, 0.2219, 0.0588], ["O", 0.2173, 0.1329, 0.0855], ["Si", 0.6013, 0.9473, 0.3888], ["O", 0.6922, 0.681, 0.6194], ["O", 0.6667, 0.9872, 0.2783], ["O", 0.8824, 0.1132, 0.3288], ["O", 0.8512, 0.8183, 0.5199], ["O", 0.6379, 0.82, 0.4382], ["O", 0.3421, 0.7378, 0.1175], ["O", 0.2052, 0.6461, 0.5086], ["O", 0.5025, 0.2074, 0.4766], ["O", 0.9182, 0.3635, 0.3975], ["O", 0.2556, 0.5778, 0.2806], ["O", 0.1149, 0.334, 0.0125], ["O", 0.0161, 0.9777, 0.4898], ["O", 0.2794, 0.2168, 0.4919], ["O", 0.3121, 0.2218, 0.7338], ["O", 0.6416, 0.0412, 0.481], ["Si", 0.9895, 0.4634, 0.6608], ["O", 0.4898, 0.6884, 0.7582], ["O", 0.0057, 0.7213, 0.1713], ["Si", 0.3187, 0.8182, 0.0026], ["Si", 0.8021, 0.9282, 0.7805], ["O", 0.1242, 0.1882, 0.8393], ["O", 0.4131, 0.9213, 0.9646], ["O", 0.2699, 0.6916, 0.7041], ["O", 0.5504, 0.443, 0.0073], ["O", 0.8108, 0.0741, 0.1002], ["O", 0.6069, 0.6297, 0.0524], ["O", 0.0656, 0.1832, 0.4393], ["O", 0.7018, 0.2496, 0.3838], ["O", 0.7633, 0.6203, 0.4445], ["O", 0.4245, 0.539, 0.172], ["O", 0.0783, 0.5681, 0.6801], ["Al", 0.3117, 0.2176, 0.1669], ["Si", 0.372, 0.7436, 0.7773], ["O", 0.0137, 0.5923, 0.3679], ["O", 0.265, 0.0263, 0.835], ["O", 0.8735, 0.2093, 0.7355], ["O", 0.4342, 0.2755, 0.1127], ["Al", 0.8043, 0.0032, 0.2395], ["O", 0.8455, 0.5297, 0.2584], ["Al", 0.634, 0.7044, 0.7583], ["Al", 0.7634, 0.4472, 0.1686], ["Si", 0.6404, 0.3273, 0.675], ["Al", 0.274, 0.4232, 0.3157], ["O", 0.9255, 0.4224, 0.7754], ["O", 0.3635, 0.1564, 0.3051], ["O", 0.3959, 0.8816, 0.75], ["O", 0.8862, 0.5092, 0.5708], ["Al", 0.9712, 0.8691, 0.5947], ["O", 0.4771, 0.0869, 0.8066], ["O", 0.0412, 0.3613, 0.5994], ["Si", 0.9567, 0.0895, 0.4471], ["Si", 0.5198, 0.2966, 0.0138], ["O", 0.0469, 0.4698, 0.1701]]}, "notes_on_the_results": {"known_limit": "Against 12 measured cases on GaN and SiC, ten of this method's conduction edges were within about 0.8 eV, as often high as low. MgO's was about 3 eV too low, and that of an oxide of Al and Ti 1.5 eV too high. So a change in the barrier for electrons between insulators was no better than predicting none. "}, "run_times": ["r²SCAN and HSE06 on the channel's crystal in our DFT code (4 atoms): 11 s on 16 vCPUs (Intel Xeon).", "melt, quench and vibrations of the glass with PET-MAD, 6 runs (112 atoms): 2,626 to 3,510 s each on 4 vCPUs (AMD EPYC).", "r²SCAN relaxation of the glass in our DFT code, 6 runs (112 atoms): 91 to 248 s each on 16 vCPUs (AMD EPYC, Intel Xeon).", "levels of the glass in our DFT code, once with HSE06 and twice with dielectric-dependent PBE0, 6 runs (112 atoms): 170 to 353 s each on 16 vCPUs (AMD EPYC, Intel Xeon).", "melt and quench of the insulator on the channel with PET-MAD, 10 runs (303 atoms): 1,277 to 1,824 s each on 16 vCPUs (AMD EPYC).", "r²SCAN relaxation of the stack in our DFT code, 10 runs (393 atoms): 343 to 1,706 s each on 16 vCPUs (AMD EPYC, Intel Xeon)."]}